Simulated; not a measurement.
{"formula": "Gd3Ni2", "space_group": "C2/m", "property": "magnetic ground state among collinear orders", "method": {"name": "r²SCAN", "program": "dft", "known_error": "On compounds whose moments are Gd's in our tests, it told rightly whether a magnet has a net moment or is an antiferromagnet in 74 of 88, and gave a net moment to 14 of the 68 antiferromagnets. Its competing phases and elements may have used one too. Put on one zero, their energies agreed within 0.13 meV per atom in nine of ten, but about one magnetic run in fifty ended in another state."}, "notes": ["The moments are spins alone, and a site's is that within a sphere whose radius is about 0.4 of its atom's shortest bond.", "A label such as Gd1 counts that element's sites, in the structure's order.", "The polarisation is averaged over about 0.1 eV.", "In our tests r²SCAN made most magnetic metals' net moments too large, a few by over half. A weak moment can be several times too large, and even a large one may not be real."], "caution": "Some of these results are doubtful; see the notes after them.", "structure": {"cell": {"a": 13.396, "b": 3.721, "c": 9.722, "beta": 107.96}, "sites": [["Gd", "4i", 0.1005, 0, 0.1772], ["Gd", "4i", 0.357, 0, 0.1305], ["Gd", "4i", 0.3682, 0, 0.4992], ["Ni", "4i", 0.0371, 0, 0.6394], ["Ni", "4i", 0.2399, 0, 0.727]], "relaxed_in": "r²SCAN", "starting_structure": "a measured one from the Crystallography Open Database"}, "values": {"magnetic_order": "ferromagnetic", "kind_of_order_is_decided_in_this_method": true, "net_moment_μB_per_formula_unit": 23.06, "magnetisation_T": 2.33, "site_moments_μB": {"Gd1": 7.22, "Gd2": 7.25, "Gd3": 7.15, "Ni1": -0.13, "Ni2": -0.16}, "spin_polarisation_at_fermi_level_percent": 15, "list_of_orders": [{"order": "parallel spins", "energy_meV_per_magnetic_atom": 0}, {"order": "spins opposed in none of the Gd3–Gd3 pairs at 3.53 Å, none of the Gd2–Gd3 pairs at 3.54 Å, all of the Gd1–Gd3 pairs at 3.57 Å and none of the Gd1–Gd2 pairs at 3.60 Å", "energy_meV_per_magnetic_atom": 11.9}, {"order": "spins opposed in none of the Gd3–Gd3 pairs at 3.53 Å, all of the Gd2–Gd3 pairs at 3.54 Å, all of the Gd1–Gd3 pairs at 3.57 Å and none of the Gd1–Gd2 pairs at 3.60 Å", "energy_meV_per_magnetic_atom": 15.0}, {"order": "spins opposed in all of the Gd3–Gd3 pairs at 3.53 Å, none of the Gd2–Gd3 pairs at 3.54 Å, all of the Gd1–Gd3 pairs at 3.57 Å and none of the Gd1–Gd2 pairs at 3.60 Å", "energy_meV_per_magnetic_atom": 15.9}]}, "measured": ["The measured magnetic order of its Gd atoms is ferromagnetic, at 5 K, by magnetisation, on a polycrystal (Provino et al., Journal of Materials Chemistry C, 2016).", "The measured net moment is 21 μB per formula unit, at 5 K, by magnetisation, on a polycrystal (Provino et al., Journal of Materials Chemistry C, 2016).", "A real order can be non-collinear, or repeat over a longer distance than any of the few arrangements that are calculated.", "A measured moment includes the orbital part, which a calculation without spin–orbit coupling leaves out.", "Measured: net moment 4.2 μB/atom (at 5 K, by magnetisation, on a polycrystal)."], "ground_state": {"method": "r²SCAN", "program": "dft", "energy_above_hull_meV_per_atom": 0}, "notes_on_the_results": {"notes": ["By their coarse meshes of k-points, the list's energies can be several meV off.", "Learned potentials relaxed some other structures of this formula and put them higher, and DFT didn't calculate them, so one may still be lower.", "This is the lowest state found from 35 collinear starts. The list's distances and energies, per Gd, are from rougher runs with fewer k-points, on the structure relaxed from parallel spins. With the two compared states relaxed and with the full k-points, the best other state lies 7.3 meV per Gd higher. The list leaves out further states, from +16.2 up."]}}